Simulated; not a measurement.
{"series": "Core levels after adsorption of the secondary amines on bare RuAl(110)", "what_changes": "the alkyl groups", "about": "These values are gathered from the members' own records, and the series may have further members that aren't given here. A pair of members is compared in the methods that have both. The methods disagree on it if two put it in opposite orders, each by more than any stated margin, and it's otherwise too close to tell if one is within that margin. Signs are counted likewise. A percentage is null where the mean size is within the margin. Agreement between methods doesn't show that they're right.", "quantities": [{"quantity": "N 1s binding energy from the Fermi level, in eV", "methods_and_checks": ["Plane-wave PAW DFT in VASP 6.6.1, as the difference of total energies with and without a core hole, corrected on a surface for the hole's periodic images. Each functional takes the same structure, which r²SCAN+rVV10 in our DFT code relaxed, mostly from a learned potential's proposal. Each element's binding energies are tied to one measured line, so the functionals' agreement on their size shows little, and it's their changes between members that test them. The runs have a frozen core, and on our test molecules r²SCAN's 2p shifts of Al, Si, P and S were on average 6 to 7% larger than all-electron PySCF's, by up to 0.6 eV, and some metals' were off by as large a share or more. A small shift whose initial- and final-state parts nearly cancel can be off by a larger one. A member with unlike atoms of an element gives the sort that its note names. Unless the quantity names an element, that atom can be of another element from one member to the next, as the one that binds comes first. Outside metals each face has its own zero, its vacuum level, so a change of binding energy between faces includes that of their potentials, and spectra wouldn't show it as it stands. Members can differ in their site and coverage, and their own records have the known errors."], "members": [{"member": "HNMe2", "note": "1s of N in HNMe2, bonded to H and 2 C, and to Ru of the surface; its sort is unchecked against measurements", "r²SCAN": 400.05, "RPBE": 400.08, "PBEsol": 400.14}, {"member": "HNEtMe", "note": "1s of N in HNEtMe, bonded to H and 2 C, and to Ru of the surface; its sort is unchecked against measurements", "r²SCAN": 400.03, "RPBE": 400.06, "PBEsol": 400.12}, {"member": "HNEt2", "note": "1s of N in HNEt2, bonded to H and 2 C, and to Ru of the surface; its sort is unchecked against measurements", "r²SCAN": 400.05, "RPBE": 400.07, "PBEsol": 400.14}], "agreement": {"margin": 0.1, "all methods": {"on_each_member's_sign": {"agree": 3, "disagree": 0}, "on_each_pair's_order": {"agree": 0, "disagree": 0, "too_close_to_tell": 3}}, "RPBE against r²SCAN": {"on_each_member's_sign": {"agree": 3, "disagree": 0}, "on_each_pair's_order": {"agree": 0, "disagree": 0, "too_close_to_tell": 3}, "mean_difference": 0.0267, "mean_absolute_difference_as_percent_of_the_mean_size": 0.0, "mean_absolute_difference_in_changes_between_members_as_percent_of_their_mean_size": null}, "PBEsol against r²SCAN": {"on_each_member's_sign": {"agree": 3, "disagree": 0}, "on_each_pair's_order": {"agree": 0, "disagree": 0, "too_close_to_tell": 3}, "mean_difference": 0.09, "mean_absolute_difference_as_percent_of_the_mean_size": 0.0, "mean_absolute_difference_in_changes_between_members_as_percent_of_their_mean_size": null}}}, {"quantity": "shift of the named atom's line from the free molecule's, in eV", "methods_and_checks": ["Plane-wave PAW DFT in VASP 6.6.1, as the difference of total energies with and without a core hole, corrected on a surface for the hole's periodic images. Each functional takes the same structure, which r²SCAN+rVV10 in our DFT code relaxed, mostly from a learned potential's proposal. Each element's binding energies are tied to one measured line, so the functionals' agreement on their size shows little, and it's their changes between members that test them. The runs have a frozen core, and on our test molecules r²SCAN's 2p shifts of Al, Si, P and S were on average 6 to 7% larger than all-electron PySCF's, by up to 0.6 eV, and some metals' were off by as large a share or more. A small shift whose initial- and final-state parts nearly cancel can be off by a larger one. A member with unlike atoms of an element gives the sort that its note names. Unless the quantity names an element, that atom can be of another element from one member to the next, as the one that binds comes first. Outside metals each face has its own zero, its vacuum level, so a change of binding energy between faces includes that of their potentials, and spectra wouldn't show it as it stands. Members can differ in their site and coverage, and their own records have the known errors."], "members": [{"member": "HNMe2", "note": "1s of N in HNMe2, bonded to H and 2 C, and to Ru of the surface; counted from free HNMe2's N bonded to H and 2 C; its sort is unchecked against measurements", "r²SCAN": -0.06, "RPBE": -0.17, "PBEsol": -0.03}, {"member": "HNEtMe", "note": "1s of N in HNEtMe, bonded to H and 2 C, and to Ru of the surface; counted from free HNEtMe's N bonded to H and 2 C; its sort is unchecked against measurements", "r²SCAN": 0.14, "RPBE": 0.03, "PBEsol": 0.18}, {"member": "HNEt2", "note": "1s of N in HNEt2, bonded to H and 2 C, and to Ru of the surface; counted from free HNEt2's N bonded to H and 2 C; its sort is unchecked against measurements", "r²SCAN": 0.36, "RPBE": 0.25, "PBEsol": 0.4}], "agreement": {"margin": 0.1, "all methods": {"on_each_member's_sign": {"agree": 1, "disagree": 0, "too_close_to_tell": 2}, "on_each_pair's_order": {"agree": 3, "disagree": 0}}, "RPBE against r²SCAN": {"on_each_member's_sign": {"agree": 1, "disagree": 0, "too_close_to_tell": 2}, "on_each_pair's_order": {"agree": 3, "disagree": 0}, "mean_difference": -0.11, "mean_absolute_difference_as_percent_of_the_mean_size": 58.9, "mean_absolute_difference_in_changes_between_members_as_percent_of_their_mean_size": 0.0}, "PBEsol against r²SCAN": {"on_each_member's_sign": {"agree": 2, "disagree": 0, "too_close_to_tell": 1}, "on_each_pair's_order": {"agree": 3, "disagree": 0}, "mean_difference": 0.0367, "mean_absolute_difference_as_percent_of_the_mean_size": 19.6, "mean_absolute_difference_in_changes_between_members_as_percent_of_their_mean_size": 2.4}}}, {"quantity": "C 1s binding energy from the Fermi level, in eV", "methods_and_checks": ["Plane-wave PAW DFT in VASP 6.6.1, as the difference of total energies with and without a core hole, corrected on a surface for the hole's periodic images. Each functional takes the same structure, which r²SCAN+rVV10 in our DFT code relaxed, mostly from a learned potential's proposal. Each element's binding energies are tied to one measured line, so the functionals' agreement on their size shows little, and it's their changes between members that test them. The runs have a frozen core, and on our test molecules r²SCAN's 2p shifts of Al, Si, P and S were on average 6 to 7% larger than all-electron PySCF's, by up to 0.6 eV, and some metals' were off by as large a share or more. A small shift whose initial- and final-state parts nearly cancel can be off by a larger one. A member with unlike atoms of an element gives the sort that its note names. Unless the quantity names an element, that atom can be of another element from one member to the next, as the one that binds comes first. Outside metals each face has its own zero, its vacuum level, so a change of binding energy between faces includes that of their potentials, and spectra wouldn't show it as it stands. Members can differ in their site and coverage, and their own records have the known errors."], "members": [{"member": "HNMe2", "note": "1s of C in HNMe2, bonded to 3 H and N; its sort is unchecked against measurements", "r²SCAN": 285.83, "RPBE": 285.81, "PBEsol": 285.74}, {"member": "HNEtMe", "note": "1s of C in HNEtMe, bonded to 3 H and N; its sort is unchecked against measurements", "r²SCAN": 285.78, "RPBE": 285.75, "PBEsol": 285.7}, {"member": "HNEt2", "note": "1s of C in HNEt2, bonded to 2 H, N and C; its own record has a doubt; its sort is unchecked against measurements. With a hole in every cell the work function is under 2 eV, so the species probably draws too many electrons.", "r²SCAN": 286.22, "RPBE": 286.19, "PBEsol": 286.18}], "agreement": {"margin": 0.1, "all methods": {"on_each_member's_sign": {"agree": 3, "disagree": 0}, "on_each_pair's_order": {"agree": 2, "disagree": 0, "too_close_to_tell": 1}}, "RPBE against r²SCAN": {"on_each_member's_sign": {"agree": 3, "disagree": 0}, "on_each_pair's_order": {"agree": 2, "disagree": 0, "too_close_to_tell": 1}, "mean_difference": -0.0267, "mean_absolute_difference_as_percent_of_the_mean_size": 0.0, "mean_absolute_difference_in_changes_between_members_as_percent_of_their_mean_size": 2.3}, "PBEsol against r²SCAN": {"on_each_member's_sign": {"agree": 3, "disagree": 0}, "on_each_pair's_order": {"agree": 2, "disagree": 0, "too_close_to_tell": 1}, "mean_difference": -0.07, "mean_absolute_difference_as_percent_of_the_mean_size": 0.0, "mean_absolute_difference_in_changes_between_members_as_percent_of_their_mean_size": 11.4}}}, {"quantity": "shift from the substrate's own line, of a surface atom that the species has changed, in eV", "methods_and_checks": ["Plane-wave PAW DFT in VASP 6.6.1, as the difference of total energies with and without a core hole, corrected on a surface for the hole's periodic images. Each functional takes the same structure, which r²SCAN+rVV10 in our DFT code relaxed, mostly from a learned potential's proposal. Each element's binding energies are tied to one measured line, so the functionals' agreement on their size shows little, and it's their changes between members that test them. The runs have a frozen core, and on our test molecules r²SCAN's 2p shifts of Al, Si, P and S were on average 6 to 7% larger than all-electron PySCF's, by up to 0.6 eV, and some metals' were off by as large a share or more. A small shift whose initial- and final-state parts nearly cancel can be off by a larger one. A member with unlike atoms of an element gives the sort that its note names. Unless the quantity names an element, that atom can be of another element from one member to the next, as the one that binds comes first. Outside metals each face has its own zero, its vacuum level, so a change of binding energy between faces includes that of their potentials, and spectra wouldn't show it as it stands. Members can differ in their site and coverage, and their own records have the known errors."], "members": [{"member": "HNMe2", "note": "3d5/2 of surface Ru bonded to 6 Al and 4 Ru, and to N of the species; its sort is unchecked against measurements", "r²SCAN": 0.23, "RPBE": 0.2, "PBEsol": 0.22}, {"member": "HNEtMe", "note": "3d5/2 of surface Ru bonded to 6 Al and 4 Ru, and to N of the species; its sort is unchecked against measurements", "r²SCAN": 0.2, "RPBE": 0.17, "PBEsol": 0.2}, {"member": "HNEt2", "note": "3d5/2 of surface Ru bonded to 6 Al and 4 Ru, and to N of the species; its sort is unchecked against measurements", "r²SCAN": 0.17, "RPBE": 0.15, "PBEsol": 0.17}], "agreement": {"margin": 0.1, "all methods": {"on_each_member's_sign": {"agree": 3, "disagree": 0}, "on_each_pair's_order": {"agree": 0, "disagree": 0, "too_close_to_tell": 3}}, "RPBE against r²SCAN": {"on_each_member's_sign": {"agree": 3, "disagree": 0}, "on_each_pair's_order": {"agree": 0, "disagree": 0, "too_close_to_tell": 3}, "mean_difference": -0.0267, "mean_absolute_difference_as_percent_of_the_mean_size": 13.3, "mean_absolute_difference_in_changes_between_members_as_percent_of_their_mean_size": null}, "PBEsol against r²SCAN": {"on_each_member's_sign": {"agree": 3, "disagree": 0}, "on_each_pair's_order": {"agree": 0, "disagree": 0, "too_close_to_tell": 3}, "mean_difference": -0.00333, "mean_absolute_difference_as_percent_of_the_mean_size": 1.7, "mean_absolute_difference_in_changes_between_members_as_percent_of_their_mean_size": null}}}]}